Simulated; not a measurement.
{"formula": "RbCd4As3", "space_group": "R-3m", "property": "optical response and colour of a metal", "method": {"name": "r²SCAN+rVV10", "program": "dft", "known_error": "In our tests on 21 metals, its reflectance near 633 nm missed the measured one by 4 percentage points in the median, but by 19 to 28 in copper, TiN and AuAl₂, and in an earlier test by 38 in VN."}, "notes": ["The spectrum is that of independent particles, without local fields or spin–orbit coupling. The free electrons' damping isn't calculated, but taken as 0.1 eV. The transitions between bands are smeared by 0.1 eV, and their lifetimes, which would smooth peaks and dips, are left out.", "A reflectance is a flat surface's at normal incidence, and the colour is that of its mirror reflection in daylight. They and ε are means over polarisations. The film is free-standing and has that mean ε, and the sunlight is AM1.5G. The sphere is far smaller than the wavelength, and a value for a range is a mean over photon energy. The dip is the lowest clear local minimum from 390 to 750 nm, and its place is only rough.", "The remaining notes are on the crystal's structure and ground state.", "A real form can lie above another if it is made at high pressure or temperature. DFT can also misrank two forms, as r²SCAN puts rutile above anatase, and hcp Co above bcc."], "caution": "Some of these results are doubtful; see the notes after them.", "structure": {"cell": {"a": 4.483, "c": 36.836}, "sites": [["Rb", "3a", 0, 0, 0], ["Cd", "6c", 0, 0, 0.1976], ["Cd", "6c", 0, 0, 0.4134], ["As", "3b", 0, 0, 0.5], ["As", "6c", 0, 0, 0.2695]], "relaxed_in": "r²SCAN+rVV10", "starting_structure": "a measured one from the Crystallography Open Database"}, "values": {"unscreened_plasma_energy_of_free_electrons_eV": null, "polarisation_of_plasmon_and_onset": "none, as they are those of the mean ε", "lowest_plasmon_eV": null, "interband_onset_eV": null, "reflectance_percent": {"450 nm": 40, "550 nm": 31, "633 nm": 34, "650 nm": 35}, "permittivity_at_633_nm": {"ε1": 8.5, "ε2": 8.3}, "dip_in_reflectance": {"wavelength_nm": 550, "reflectance_percent": 31}, "interband_ε2": {"0.5 eV": 1.4, "0.75 eV": 1.9, "1 eV": 3.0, "1.25 eV": 4.6, "1.5 eV": 7.9, "2 eV": 7.9, "3 eV": 17, "5 eV": 7.1}, "colour_CIELAB": {"L*": 64, "a*": 6, "b*": -9, "C*": 11}, "sunlight_absorbed_by_an_opaque_piece_percent": 63, "daylight_through_a_10_nm_film_percent": 48, "width_of_hyperbolic_range_eV": 0.0, "absorption_of_a_small_sphere_in_water_um2_per_um3": {"400 to 700 nm": 7.6, "700 to 1350 nm": 2.4}, "mean_interband_ε2_from_800_to_2500_nm": 3.6}, "ground_state": {"method": "r²SCAN+rVV10", "program": "dft", "energy_above_hull_meV_per_atom": 6, "magnetic_order": "none"}, "notes_on_the_results": {"notes": ["In this method it is a semimetal, whose few free carriers depend on how the Fermi level is smeared. Their plasma energy comes out about 0.4 eV (0.5 across c and 0.1 along c), which is too rough to count as a value, and the plasmon gets none either.", "Up to 8 eV, the mean ε₂ of the transitions between bands has local peaks of 12 at 1.7 eV, 17 at 3.0 eV and 23 at 4.1 eV. It is already over 1 at 0.3 eV, the lowest energy that is looked at, so no onset is given.", "Between 0.5 and 5 eV, a small sphere of it in water absorbs with its most prominent peak at 3.36 eV, where its cross-section for each volume is 21 μm² per μm³ and ε is 3.7 + 12i for the polarisation that absorbs most. By 5 eV that cross-section has risen further, to 74. The sphere's plasmon needs ε₁ near −3.5 and a small ε₂.", "The remaining notes are on the crystal's structure and ground state.", "The crystal lies 6 meV per atom above another structure of this formula, one from our own calculations in space group Cmcm.", "The ground state's bands, in r²SCAN+rVV10, touch or overlap only slightly, and that functional can close a real gap."]}, "run_times": {"this_property": ["r²SCAN+rVV10 single point with independent-particle optics (8 atoms, 392 k-points, 59 empty bands): 19 min on 4 vCPUs (AMD EPYC)."]}}